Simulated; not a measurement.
{"series": "Fluorite oxides with 2 Sr on cation sites and 4 Ta on cation sites, in a cell of 32 formula units, stress-free", "what_changes": "the host", "about": "These values are gathered from the members' own records, and the series may have further members that aren't given here. A pair of members is compared in the methods that have both. The methods disagree on it if two put it in opposite orders, each by more than any stated margin, and it's otherwise too close to tell if one is within that margin. Signs are counted likewise. A percentage is null where the mean size is within the margin. Agreement between methods doesn't show that they're right.", "quantities": [{"quantity": "the monoclinic (P2₁/c) phase's energy over the polar phase's, in meV per formula unit", "methods_and_checks": ["DFT, from structures that the learned potential PET-MAD proposed. Each semilocal functional has its own relaxations, and any other method is a single point on those of r²SCAN+rVV10. The nearest checks against measurements follow, for r²SCAN+rVV10. The tetragonal phase's energy over the monoclinic's at 0 K, against the heats of that change in hot HfO2 and ZrO2: 28% too high on 2 values (mark 30%); the change is 98% off. This missed our marks. Whether the dopants with which one lab found a high remanent polarisation (Y, La, Sr, Ba, Nd, Sm and Er) favour polar over monoclinic HfO2, at 6.25%, more than those with a low one (Al, Ga, In, Mg, Co and Ni): 42 of 42 pairs go the right way. This met our marks. The order within either group wasn't tested. Which way HfO2's phases move with more Y, Sr, Ba, Mg or Ce, against experiment: 5 of 6 go the right way. This met our marks. The wrong one is Mg's."], "members": [{"member": "Hf0.5Zr0.5O2", "r²SCAN+rVV10": -48.5, "r²SCAN": -62.4, "PBEsol": -64.2, "LDA": -52.8, "HSE06": -72.2}, {"member": "HfO2", "r²SCAN+rVV10": -54.8, "r²SCAN": -69.3, "PBEsol": -69.1, "LDA": -58.6, "HSE06": -77.0}, {"member": "ZrO2", "r²SCAN+rVV10": -42.5, "r²SCAN": -55.5, "PBEsol": -58.8, "LDA": -47.0, "HSE06": -66.1}], "agreement": {"margin": 2.0, "all methods": {"on_each_member's_sign": {"agree": 3, "disagree": 0}, "on_each_pair's_order": {"agree": 3, "disagree": 0}}, "r²SCAN against r²SCAN+rVV10": {"on_each_member's_sign": {"agree": 3, "disagree": 0}, "on_each_pair's_order": {"agree": 3, "disagree": 0}, "mean_difference": -13.8, "mean_absolute_difference_as_percent_of_the_mean_size": 28.4, "mean_absolute_difference_in_changes_between_members_as_percent_of_their_mean_size": 12.2}, "PBEsol against r²SCAN+rVV10": {"on_each_member's_sign": {"agree": 3, "disagree": 0}, "on_each_pair's_order": {"agree": 3, "disagree": 0}, "mean_difference": -15.4, "mean_absolute_difference_as_percent_of_the_mean_size": 31.8, "mean_absolute_difference_in_changes_between_members_as_percent_of_their_mean_size": 16.3}, "LDA against r²SCAN+rVV10": {"on_each_member's_sign": {"agree": 3, "disagree": 0}, "on_each_pair's_order": {"agree": 3, "disagree": 0}, "mean_difference": -4.2, "mean_absolute_difference_as_percent_of_the_mean_size": 8.6, "mean_absolute_difference_in_changes_between_members_as_percent_of_their_mean_size": 5.7}, "HSE06 against r²SCAN+rVV10": {"on_each_member's_sign": {"agree": 3, "disagree": 0}, "on_each_pair's_order": {"agree": 3, "disagree": 0}, "mean_difference": -23.2, "mean_absolute_difference_as_percent_of_the_mean_size": 47.7, "mean_absolute_difference_in_changes_between_members_as_percent_of_their_mean_size": 12.2}}}, {"quantity": "the tetragonal (P4₂/nmc) phase's energy over the polar phase's, in meV per formula unit", "methods_and_checks": ["DFT, from structures that the learned potential PET-MAD proposed. Each semilocal functional has its own relaxations, and any other method is a single point on those of r²SCAN+rVV10. The nearest checks against measurements follow, for r²SCAN+rVV10. The tetragonal phase's energy over the monoclinic's at 0 K, against the heats of that change in hot HfO2 and ZrO2: 28% too high on 2 values (mark 30%); the change is 98% off. This missed our marks. Whether the dopants with which one lab found a high remanent polarisation (Y, La, Sr, Ba, Nd, Sm and Er) favour polar over monoclinic HfO2, at 6.25%, more than those with a low one (Al, Ga, In, Mg, Co and Ni): 42 of 42 pairs go the right way. This met our marks. The order within either group wasn't tested. Which way HfO2's phases move with more Y, Sr, Ba, Mg or Ce, against experiment: 5 of 6 go the right way. This met our marks. The wrong one is Mg's."], "members": [{"member": "Hf0.5Zr0.5O2", "note": "Its own record lists a doubt. The cell that is listed as tetragonal is so only on average. It has distorted with the cell's own period, and only 42% of the Hf and Zr that could have eight bonds keep them. An undistorted tetragonal phase would lie higher.", "r²SCAN+rVV10": 3.4, "r²SCAN": 7.2, "PBEsol": 3.7, "LDA": -4.5, "HSE06": 9.2}, {"member": "HfO2", "note": "Its own record lists a doubt. The cell that is listed as tetragonal is so only on average. It has distorted with the cell's own period, and only 38% of the Hf and Zr that could have eight bonds keep them. An undistorted tetragonal phase would lie higher. In LDA, the tetragonal phase distorted past our own limits for counting it as that phase.", "r²SCAN+rVV10": 13.6, "r²SCAN": 16.9, "PBEsol": 12.4, "HSE06": 15.9}, {"member": "ZrO2", "note": "Its own record lists a doubt. The cell that is listed as tetragonal is so only on average. It has distorted with the cell's own period, and only 35% of the Hf and Zr that could have eight bonds keep them. An undistorted tetragonal phase would lie higher.", "r²SCAN+rVV10": 8.9, "r²SCAN": 3.1, "PBEsol": 10.3, "LDA": 3.5, "HSE06": 3.3}], "agreement": {"margin": 2.0, "all methods": {"on_each_member's_sign": {"agree": 2, "disagree": 1}, "on_each_pair's_order": {"agree": 2, "disagree": 1}}, "r²SCAN against r²SCAN+rVV10": {"on_each_member's_sign": {"agree": 3, "disagree": 0}, "on_each_pair's_order": {"agree": 2, "disagree": 1}, "mean_difference": 0.433, "mean_absolute_difference_as_percent_of_the_mean_size": 49.8, "mean_absolute_difference_in_changes_between_members_as_percent_of_their_mean_size": 94.1}, "PBEsol against r²SCAN+rVV10": {"on_each_member's_sign": {"agree": 3, "disagree": 0}, "on_each_pair's_order": {"agree": 3, "disagree": 0}, "mean_difference": 0.167, "mean_absolute_difference_as_percent_of_the_mean_size": 11.2, "mean_absolute_difference_in_changes_between_members_as_percent_of_their_mean_size": 25.5}, "HSE06 against r²SCAN+rVV10": {"on_each_member's_sign": {"agree": 3, "disagree": 0}, "on_each_pair's_order": {"agree": 2, "disagree": 1}, "mean_difference": 0.833, "mean_absolute_difference_as_percent_of_the_mean_size": 52.9, "mean_absolute_difference_in_changes_between_members_as_percent_of_their_mean_size": 111.8}, "LDA against r²SCAN+rVV10": {"on_each_member's_sign": {"agree": 1, "disagree": 1}, "on_each_pair's_order": {"agree": 1, "disagree": 0}, "mean_difference": -6.65, "mean_absolute_difference_as_percent_of_the_mean_size": 108.1, "mean_absolute_difference_in_changes_between_members_as_percent_of_their_mean_size": 45.5}}}, {"quantity": "the polar phase's gap, in eV", "methods_and_checks": ["DFT, from structures that the learned potential PET-MAD proposed. Each semilocal functional has its own relaxations, and any other method is a single point on those of r²SCAN+rVV10. The gap counts a defect's level. The nearest checks against measurements follow. The HSE06 gap, against a film of Hf0.5Zr0.5O2: 6% too high on 1 value (mark 10%). This met our marks."], "members": [{"member": "Hf0.5Zr0.5O2", "r²SCAN+rVV10": 4.04, "r²SCAN": 4.06, "PBEsol": 3.55, "LDA": 3.53, "HSE06": 5.15}, {"member": "HfO2", "r²SCAN+rVV10": 4.07, "r²SCAN": 4.11, "PBEsol": 3.6, "LDA": 3.56, "HSE06": 5.2}, {"member": "ZrO2", "r²SCAN+rVV10": 4.04, "r²SCAN": 4.07, "PBEsol": 3.54, "LDA": 3.52, "HSE06": 5.14}], "agreement": {"margin": 0.03, "all methods": {"on_each_member's_sign": {"agree": 3, "disagree": 0}, "on_each_pair's_order": {"agree": 0, "disagree": 0, "too_close_to_tell": 3}}, "r²SCAN against r²SCAN+rVV10": {"on_each_member's_sign": {"agree": 3, "disagree": 0}, "on_each_pair's_order": {"agree": 0, "disagree": 0, "too_close_to_tell": 3}, "mean_difference": 0.03, "mean_absolute_difference_as_percent_of_the_mean_size": 0.7, "mean_absolute_difference_in_changes_between_members_as_percent_of_their_mean_size": null}, "PBEsol against r²SCAN+rVV10": {"on_each_member's_sign": {"agree": 3, "disagree": 0}, "on_each_pair's_order": {"agree": 0, "disagree": 0, "too_close_to_tell": 3}, "mean_difference": -0.487, "mean_absolute_difference_as_percent_of_the_mean_size": 12.0, "mean_absolute_difference_in_changes_between_members_as_percent_of_their_mean_size": null}, "LDA against r²SCAN+rVV10": {"on_each_member's_sign": {"agree": 3, "disagree": 0}, "on_each_pair's_order": {"agree": 0, "disagree": 0, "too_close_to_tell": 3}, "mean_difference": -0.513, "mean_absolute_difference_as_percent_of_the_mean_size": 12.7, "mean_absolute_difference_in_changes_between_members_as_percent_of_their_mean_size": null}, "HSE06 against r²SCAN+rVV10": {"on_each_member's_sign": {"agree": 3, "disagree": 0}, "on_each_pair's_order": {"agree": 0, "disagree": 0, "too_close_to_tell": 3}, "mean_difference": 1.11, "mean_absolute_difference_as_percent_of_the_mean_size": 27.5, "mean_absolute_difference_in_changes_between_members_as_percent_of_their_mean_size": null}}}, {"quantity": "the barrier to uniform reversal by the tetragonal structure, in meV per formula unit", "methods_and_checks": ["DFT, from structures that the learned potential PET-MAD proposed. Each semilocal functional has its own relaxations, and any other method is a single point on those of r²SCAN+rVV10. A barrier is its top over the starting state, so it leaves out the larger climb from any lower structure on the way. Barriers have no measured values. The nearest checks against measurements follow, for r²SCAN+rVV10. The steepest slope of a uniform reversal's energy against its polarisation, on the route where it's least, against the coercive fields along c of (111) HfO2 films with Ce, Y or Zr: 7.7 times as large on 5 values (mark 50%). This missed our marks. Films switch by nuclei and moving walls."], "members": [{"member": "Hf0.5Zr0.5O2", "r²SCAN+rVV10": 47.5, "r²SCAN": 46.5, "PBEsol": 45.6, "LDA": 43.7, "HSE06": 47.5}, {"member": "HfO2", "r²SCAN+rVV10": 60.6, "r²SCAN": 57.7, "PBEsol": 56.6, "LDA": 55.9, "HSE06": 58.2}, {"member": "ZrO2", "note": "Its own record lists a doubt. The free path reaches the same state as the route by the tetragonal structure over a lower top whose rows are also in step, so that band's barrier may be only an upper bound. The rest of the free path needn't be uniform, though.", "r²SCAN": 33.1, "PBEsol": 29.1, "LDA": 27.6, "HSE06": 30.0}]}, {"quantity": "the barrier to uniform reversal across the cation planes, in meV per formula unit", "methods_and_checks": ["DFT, from structures that the learned potential PET-MAD proposed. Each semilocal functional has its own relaxations, and any other method is a single point on those of r²SCAN+rVV10. A barrier is its top over the starting state, so it leaves out the larger climb from any lower structure on the way. Barriers have no measured values. The nearest checks against measurements follow, for r²SCAN+rVV10. The steepest slope of a uniform reversal's energy against its polarisation, on the route where it's least, against the coercive fields along c of (111) HfO2 films with Ce, Y or Zr: 7.7 times as large on 5 values (mark 50%). This missed our marks. Films switch by nuclei and moving walls."], "members": [{"member": "Hf0.5Zr0.5O2", "r²SCAN+rVV10": 142.6, "r²SCAN": 155.6, "PBEsol": 143.2, "LDA": 139.7, "HSE06": 173.4}, {"member": "HfO2", "r²SCAN+rVV10": 149.8, "r²SCAN": 161.0, "PBEsol": 148.2, "LDA": 146.3, "HSE06": 176.7}, {"member": "ZrO2", "r²SCAN+rVV10": 133.3, "r²SCAN": 146.1, "PBEsol": 135.6, "LDA": 132.4, "HSE06": 164.9}], "agreement": {"margin": 2.0, "all methods": {"on_each_member's_sign": {"agree": 3, "disagree": 0}, "on_each_pair's_order": {"agree": 3, "disagree": 0}}, "r²SCAN against r²SCAN+rVV10": {"on_each_member's_sign": {"agree": 3, "disagree": 0}, "on_each_pair's_order": {"agree": 3, "disagree": 0}, "mean_difference": 12.3, "mean_absolute_difference_as_percent_of_the_mean_size": 8.7, "mean_absolute_difference_in_changes_between_members_as_percent_of_their_mean_size": 10.9}, "PBEsol against r²SCAN+rVV10": {"on_each_member's_sign": {"agree": 3, "disagree": 0}, "on_each_pair's_order": {"agree": 3, "disagree": 0}, "mean_difference": 0.433, "mean_absolute_difference_as_percent_of_the_mean_size": 1.1, "mean_absolute_difference_in_changes_between_members_as_percent_of_their_mean_size": 23.6}, "LDA against r²SCAN+rVV10": {"on_each_member's_sign": {"agree": 3, "disagree": 0}, "on_each_pair's_order": {"agree": 3, "disagree": 0}, "mean_difference": -2.43, "mean_absolute_difference_as_percent_of_the_mean_size": 1.7, "mean_absolute_difference_in_changes_between_members_as_percent_of_their_mean_size": 15.8}, "HSE06 against r²SCAN+rVV10": {"on_each_member's_sign": {"agree": 3, "disagree": 0}, "on_each_pair's_order": {"agree": 3, "disagree": 0}, "mean_difference": 29.8, "mean_absolute_difference_as_percent_of_the_mean_size": 21.0, "mean_absolute_difference_in_changes_between_members_as_percent_of_their_mean_size": 28.5}}}, {"quantity": "the barrier on the lowest free path found, in meV per formula unit", "methods_and_checks": ["DFT, from structures that the learned potential PET-MAD proposed. Each semilocal functional has its own relaxations, and any other method is a single point on those of r²SCAN+rVV10. A barrier is its top over the starting state, so it leaves out the larger climb from any lower structure on the way. On a free path the rows of atoms needn't reverse in step, so its barrier depends on the cell's size. The main method is r²SCAN+rVV10. The other methods have only the saddle that is highest in the main one. Barriers have no measured values. The nearest checks against measurements follow, for r²SCAN+rVV10. The steepest slope of a uniform reversal's energy against its polarisation, on the route where it's least, against the coercive fields along c of (111) HfO2 films with Ce, Y or Zr: 7.7 times as large on 5 values (mark 50%). This missed our marks. Films switch by nuclei and moving walls."], "members": [{"member": "Hf0.5Zr0.5O2", "r²SCAN+rVV10": 27.2, "r²SCAN": 22.8, "PBEsol": 26.3, "LDA": 29.0, "HSE06": 21.7}, {"member": "HfO2", "note": "Its own record lists a doubt. In LDA no saddle was found near the free path's top, so it has no value there. The structure found as the free path's top lies no higher than an end of its path in HSE06 (3.4 meV per formula unit), so it's no top there, and isn't given as a barrier. The free path's top lies at 0.50 eV a cell in PET-MAD and 1.13 in r²SCAN+rVV10, where an atom has moved 0.19 Å from the path. So the search is a poor guide here, and it wasn't tested that this saddle still joins the two states.", "r²SCAN+rVV10": 35.1, "r²SCAN": 16.8, "PBEsol": 35.0}, {"member": "ZrO2", "note": "Its rows are in step at its top. Its own record lists a doubt. In LDA no saddle was found near the free path's top, so it has no value there.", "r²SCAN+rVV10": 15.9, "r²SCAN": 17.0, "PBEsol": 16.8, "HSE06": 21.4}], "agreement": {"margin": 2.0, "all methods": {"on_each_member's_sign": {"agree": 3, "disagree": 0}, "on_each_pair's_order": {"agree": 0, "disagree": 1, "too_close_to_tell": 2}}, "r²SCAN against r²SCAN+rVV10": {"on_each_member's_sign": {"agree": 3, "disagree": 0}, "on_each_pair's_order": {"agree": 1, "disagree": 1, "too_close_to_tell": 1}, "mean_difference": -7.2, "mean_absolute_difference_as_percent_of_the_mean_size": 30.4, "mean_absolute_difference_in_changes_between_members_as_percent_of_their_mean_size": 101.0}, "PBEsol against r²SCAN+rVV10": {"on_each_member's_sign": {"agree": 3, "disagree": 0}, "on_each_pair's_order": {"agree": 3, "disagree": 0}, "mean_difference": -0.0333, "mean_absolute_difference_as_percent_of_the_mean_size": 2.4, "mean_absolute_difference_in_changes_between_members_as_percent_of_their_mean_size": 9.4}, "HSE06 against r²SCAN+rVV10": {"on_each_member's_sign": {"agree": 2, "disagree": 0}, "on_each_pair's_order": {"agree": 0, "disagree": 0, "too_close_to_tell": 1}, "mean_difference": 0.0, "mean_absolute_difference_as_percent_of_the_mean_size": 25.5, "mean_absolute_difference_in_changes_between_members_as_percent_of_their_mean_size": 97.3}}}, {"quantity": "the polarisation that reverses by the tetragonal structure, in μC/cm²", "methods_and_checks": ["DFT, from structures that the learned potential PET-MAD proposed. Each semilocal functional has its own relaxations, and any other method is a single point on those of r²SCAN+rVV10. The nearest checks against measurements follow, for r²SCAN+rVV10. The polarisation by the tetragonal route, against spontaneous ones inferred from Y-doped HfO2 films: 12% off on 3 values (mark 20%). This met our marks. That polarisation, against √3 times the remanent one of (111) HfO2 films with Ce, Y or Zr: 2.1 times as large on 5 values (mark 20%); the changes are 46% off; 2 of 2 go the right way. This missed our marks. A remanent value counts only the part of a film that is polar and switches."], "members": [{"member": "Hf0.5Zr0.5O2", "r²SCAN+rVV10": 50.4, "r²SCAN": 47.6, "PBEsol": 50.9, "LDA": 53.6}, {"member": "HfO2", "r²SCAN+rVV10": 50.9, "r²SCAN": 48.2, "PBEsol": 51.2, "LDA": 54.0}, {"member": "ZrO2", "r²SCAN+rVV10": 49.7, "r²SCAN": 46.8, "PBEsol": 50.6, "LDA": 53.2}], "agreement": {"margin": 0.3, "all methods": {"on_each_member's_sign": {"agree": 3, "disagree": 0}, "on_each_pair's_order": {"agree": 1, "disagree": 0, "too_close_to_tell": 2}}, "r²SCAN against r²SCAN+rVV10": {"on_each_member's_sign": {"agree": 3, "disagree": 0}, "on_each_pair's_order": {"agree": 3, "disagree": 0}, "mean_difference": -2.8, "mean_absolute_difference_as_percent_of_the_mean_size": 5.6, "mean_absolute_difference_in_changes_between_members_as_percent_of_their_mean_size": 16.7}, "PBEsol against r²SCAN+rVV10": {"on_each_member's_sign": {"agree": 3, "disagree": 0}, "on_each_pair's_order": {"agree": 1, "disagree": 0, "too_close_to_tell": 2}, "mean_difference": 0.567, "mean_absolute_difference_as_percent_of_the_mean_size": 1.1, "mean_absolute_difference_in_changes_between_members_as_percent_of_their_mean_size": 50.0}, "LDA against r²SCAN+rVV10": {"on_each_member's_sign": {"agree": 3, "disagree": 0}, "on_each_pair's_order": {"agree": 3, "disagree": 0}, "mean_difference": 3.27, "mean_absolute_difference_as_percent_of_the_mean_size": 6.5, "mean_absolute_difference_in_changes_between_members_as_percent_of_their_mean_size": 33.3}}}, {"quantity": "the polarisation that reverses across the cation planes, in μC/cm²", "methods_and_checks": ["DFT, from structures that the learned potential PET-MAD proposed. Each semilocal functional has its own relaxations, and any other method is a single point on those of r²SCAN+rVV10. The nearest checks against measurements follow, for r²SCAN+rVV10. The polarisation by the tetragonal route, against spontaneous ones inferred from Y-doped HfO2 films: 12% off on 3 values (mark 20%). This met our marks. That polarisation, against √3 times the remanent one of (111) HfO2 films with Ce, Y or Zr: 2.1 times as large on 5 values (mark 20%); the changes are 46% off; 2 of 2 go the right way. This missed our marks. A remanent value counts only the part of a film that is polar and switches."], "members": [{"member": "Hf0.5Zr0.5O2", "r²SCAN+rVV10": 72.8, "r²SCAN": 74.3, "PBEsol": 72.3, "LDA": 72.1}, {"member": "HfO2", "r²SCAN+rVV10": 72.7, "r²SCAN": 74.2, "PBEsol": 72.3, "LDA": 71.9}, {"member": "ZrO2", "r²SCAN+rVV10": 73.2, "r²SCAN": 74.8, "PBEsol": 72.4, "LDA": 72.4}], "agreement": {"margin": 0.3, "all methods": {"on_each_member's_sign": {"agree": 3, "disagree": 0}, "on_each_pair's_order": {"agree": 0, "disagree": 0, "too_close_to_tell": 3}}, "r²SCAN against r²SCAN+rVV10": {"on_each_member's_sign": {"agree": 3, "disagree": 0}, "on_each_pair's_order": {"agree": 2, "disagree": 0, "too_close_to_tell": 1}, "mean_difference": 1.53, "mean_absolute_difference_as_percent_of_the_mean_size": 2.1, "mean_absolute_difference_in_changes_between_members_as_percent_of_their_mean_size": 20.0}, "PBEsol against r²SCAN+rVV10": {"on_each_member's_sign": {"agree": 3, "disagree": 0}, "on_each_pair's_order": {"agree": 0, "disagree": 0, "too_close_to_tell": 3}, "mean_difference": -0.567, "mean_absolute_difference_as_percent_of_the_mean_size": 0.8, "mean_absolute_difference_in_changes_between_members_as_percent_of_their_mean_size": 80.0}, "LDA against r²SCAN+rVV10": {"on_each_member's_sign": {"agree": 3, "disagree": 0}, "on_each_pair's_order": {"agree": 1, "disagree": 0, "too_close_to_tell": 2}, "mean_difference": -0.767, "mean_absolute_difference_as_percent_of_the_mean_size": 1.1, "mean_absolute_difference_in_changes_between_members_as_percent_of_their_mean_size": 20.0}}}]}